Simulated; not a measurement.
{"material": "amorphous SiO₂/largely crystalline HfO₂ with an oxide layer of 50% Lu and 50% Sc", "family": "dipole layers between amorphous silica and largely crystalline hafnia", "design": {"dopant": "Sc", "codopant": "Lu", "share": 50}, "added_cations_1e14_per_cm2": {"Lu": 3.63, "Sc": 3.63}, "method": "Learned potentials made this structure. NEP89 quenched the two films, and PET-MAD relaxed them, and then, with every mass set to 25 u, melted the middle of the stack at 5000 K, held it at 3200 K for 4.5 ps, cooled it to 1400 K in 9 ps and then to 100 K, and relaxed it. r²SCAN at 500 eV (PAW, Γ point, dipole correction) then relaxed it for up to 12 steps, towards 0.12 eV/Å. Atoms tagged 0 stayed where the potentials put them, and those tagged 2 moved as one body. The undoped stacks' and crystalline oxides' values were calculated beforehand in the DFT code, with the same PAW files. A threshold shift is the vacuum step of a blank, which is the same stack with a layer of HfO₂, less this stack's.", "check_against_measurements": "This method missed its check: for six elements, differences between mean shifts were 0.32 V off, where 0.25 was allowed and predicting no change gives 0.44. That supports a large change's direction, and not its size. The other quantities are unchecked. No measured shift was compared for Lu. Measured with Sc alone, in other stacks: −0.05 V for a whole film of its oxide, with fixed charge taken out (Adachi et al., ECS Transactions 11(4), 157, 2007).", "limits": "There is no silicon channel, gate metal or fixed charge, and the layer was put at the interface by hand. The potentials have no explicit long-range electrostatics. PET-MAD's energies favour large dipoles more than r²SCAN's do, so it probably exaggerates differences between layers. The slab's free faces can set its gap. The melt's height is fixed by an assumed volume for each oxide, which the added thickness mostly repeats.", "note": "This is one small glass. Its step scatters from glass to glass by 0.6 to 1.2 V, depending on the layer, so only the mean of many is a prediction. A state's shares are as the DFT code divides it among the atoms, and another division would give other shares.", "zero_of_the_shifts": "The blank only adds HfO₂ to HfO₂, which should shift nothing, yet its vacuum step lies 0.26 ± 0.05 V from that of the stack with no layer, for an unknown cause. So the zero of these shifts is unsure by about that much, and those from the blank were mostly more negative than the measured ones. This layer's mean shift is negative from the blank and positive from the stack with no layer, so the calculation doesn't show which way it moves a threshold.", "threshold_shift_of_all_cells_V": {"mean": -0.151, "standard_error": 0.079, "cells": 128, "mean_from_the_stack_with_no_layer": 0.113}, "r2SCAN": {"vacuum_step_hafnia_less_silica_eV": -2.311, "slab_gap_eV": 3.344, "highest_filled_state_shares": {"O": 0.93, "Si": 0.04, "Hf": 0.0, "Sc": 0.0, "Lu": 0.03}, "lowest_empty_state_shares": {"O": 0.39, "Si": 0.0, "Hf": 0.61, "Sc": 0.0, "Lu": 0.0}, "threshold_shift_V": 1.166, "largest_force_left_eV_per_angstrom": 0.081, "dopants": {"Lu": {"effective_coordination_number": 5.33, "oxygen_bond_angstrom": 2.222, "share_of_its_oxygens_on_Si": 0.63, "share_of_its_oxygens_on_Hf": 0.32}, "Sc": {"effective_coordination_number": 5.32, "oxygen_bond_angstrom": 2.115, "share_of_its_oxygens_on_Si": 0.56, "share_of_its_oxygens_on_Hf": 0.44}}, "Si_O_Si_bridges": 40, "oxygens_on_one_Si": 16, "O_O_bonds": 0}, "structure_from_the_learned_potentials": {"cell_angstrom": [10.5, 10.5, 29.0], "elements": "O O O O O O O O O Si O O Si Si O Si Si Si O O O O O O O Si O O O O O Si O O O O O O O O O O Si Si Si O Si O O O Si O O O Si Si O O Si Si Si O Si O Si Si O O Si O Si Si O Hf O O Hf Hf Hf O O Hf Hf O O O O Hf O O O O Hf Hf Hf Hf Hf O O O O Hf Hf O O O Hf O Hf O O O Hf Hf O O Hf O O Hf O Hf O O O Hf Hf O O O O O O Hf O O O O O O O O O O Sc O O Sc Lu O Lu O O Sc O O Lu O O O Lu O O Sc", "tags": "01101110110101000101001000100111001000011100110111111101000100000100111121112212122111121122111111222112222212221121222222121221111122122212111111111111111111111111", "positions_angstrom": [[2.528, 2.356, 7.817], [1.97, 7.816, 11.183], [8.996, 0.634, 10.406], [9.384, 2.866, 5.544], [5.012, 4.392, 13.884], [0.855, 1.51, 9.809], [10.168, 6.773, 11.73], [5.701, 1.542, 8.202], [4.264, 1.444, 10.216], [1.901, 8.55, 9.708], [9.777, 0.232, 5.814], [10.227, 9.126, 12.528], [1.121, 2.605, 8.591], [7.822, 1.07, 11.443], [4.651, 5.591, 5.274], [5.046, 5.304, 8.428], [5.757, 1.38, 6.589], [10.228, 0.197, 9.464], [10.267, 6.33, 7.63], [7.78, 5.864, 11.992], [6.161, 8.542, 7.932], [0.676, 4.146, 8.434], [3.621, 10.18, 12.038], [8.3, 8.687, 6.262], [2.06, 7.514, 8.415], [2.782, 2.344, 6.198], [0.806, 2.857, 16.638], [6.246, 7.569, 5.489], [6.214, 5.723, 7.397], [7.352, 7.822, 10.214], [0.55, 9.392, 9.969], [9.164, 3.327, 13.269], [2.756, 3.814, 5.51], [6.211, 10.37, 6.115], [6.758, 1.991, 10.606], [10.495, 1.789, 7.749], [9.468, 9.701, 8.268], [2.093, 6.323, 6.105], [4.251, 1.66, 5.976], [2.979, 9.712, 9.406], [8.381, 2.074, 12.615], [5.25, 9.249, 10.347], [6.706, 8.83, 6.435], [8.045, 3.649, 6.13], [3.985, 10.356, 10.498], [5.079, 0.295, 18.038], [3.29, 5.213, 6.093], [9.912, 4.147, 12.078], [8.309, 4.384, 14.13], [5.016, 6.647, 9.387], [3.811, 4.39, 14.944], [5.347, 3.919, 9.322], [7.245, 10.171, 12.067], [10.322, 2.759, 14.322], [1.117, 7.121, 7.144], [6.976, 0.02, 15.268], [1.428, 1.684, 5.549], [7.371, 4.934, 5.302], [9.78, 4.975, 8.396], [0.904, 3.664, 15.225], [6.162, 5.963, 5.791], [6.855, 2.518, 6.154], [9.676, 9.382, 6.697], [8.59, 4.231, 7.57], [10.389, 1.69, 6.118], [5.98, 8.027, 9.458], [3.717, 4.89, 7.623], [0.492, 8.458, 6.452], [9.23, 5.457, 11.423], [9.194, 5.246, 9.838], [5.512, 2.303, 9.606], [0.782, 7.883, 12.321], [3.572, 9.099, 23.726], [3.766, 4.248, 18.124], [0.118, 10.34, 16.064], [5.203, 5.731, 17.888], [1.823, 2.698, 23.296], [1.823, 7.947, 23.293], [10.367, 4.17, 18.021], [7.074, 6.658, 23.662], [0.382, 5.181, 15.633], [3.572, 5.283, 22.195], [5.323, 7.946, 23.294], [9.105, 0.508, 18.01], [0.191, 7.998, 19.66], [7.205, 1.038, 16.533], [5.712, 8.36, 18.417], [0.076, 0.034, 22.195], [3.482, 7.961, 19.667], [0.047, 5.454, 19.982], [0.07, 3.849, 23.719], [5.322, 9.414, 21.906], [1.798, 1.278, 19.611], [5.13, 1.58, 19.536], [5.21, 6.81, 19.594], [0.039, 9.238, 17.815], [7.233, 4.506, 17.826], [3.718, 8.535, 16.31], [0.074, 6.66, 23.662], [3.574, 1.409, 23.668], [1.823, 4.163, 21.904], [7.065, 9.949, 17.995], [3.561, 9.295, 18.122], [8.825, 9.418, 21.902], [1.825, 1.436, 21.714], [8.826, 6.688, 21.708], [8.823, 2.696, 23.288], [0.074, 9.101, 23.72], [9.017, 1.659, 19.654], [7.07, 3.847, 23.715], [5.32, 1.435, 21.708], [7.074, 1.408, 23.659], [8.996, 6.896, 19.591], [1.792, 6.716, 19.498], [5.323, 6.686, 21.71], [1.268, 7.69, 13.856], [5.321, 2.697, 23.289], [8.822, 4.166, 21.901], [8.828, 1.438, 21.706], [0.072, 5.282, 22.194], [1.825, 6.685, 21.71], [7.073, 0.031, 22.193], [0.057, 0.279, 20.149], [3.573, 3.85, 23.721], [8.988, 5.806, 17.868], [7.072, 5.283, 22.193], [3.573, 0.032, 22.199], [0.344, 2.668, 19.278], [5.738, 3.284, 18.611], [6.876, 9.087, 16.13], [1.855, 5.17, 18.047], [3.582, 0.238, 20.122], [1.826, 9.411, 21.902], [8.824, 7.95, 23.29], [7.071, 0.621, 19.871], [3.573, 6.658, 23.665], [0.073, 1.408, 23.665], [5.32, 4.164, 21.899], [3.625, 5.441, 20.027], [7.073, 9.099, 23.719], [8.433, 3.497, 19.211], [1.841, 10.446, 18.14], [8.502, 8.577, 18.554], [1.787, 7.932, 17.806], [9.911, 9.056, 14.621], [8.649, 7.485, 14.167], [7.024, 5.722, 16.003], [9.34, 1.447, 16.104], [5.465, 7.341, 15.988], [4.034, 3.548, 16.321], [5.325, 9.372, 12.854], [5.813, 7.45, 13.79], [3.312, 2.629, 19.232], [9.01, 6.146, 15.592], [5.69, 0.182, 14.38], [2.315, 3.836, 14.447], [8.288, 8.157, 12.041], [8.747, 3.489, 16.799], [7.092, 5.889, 19.855], [8.486, 0.102, 14.635], [1.906, 7.088, 15.81], [10.199, 7.823, 16.32], [3.643, 5.943, 15.465], [6.636, 5.531, 13.695]]}, "structure_after_r2SCAN": {"cell_angstrom": [10.5, 10.5, 29.0], "elements": "O O O O O O O O O Si O O Si Si O Si Si Si O O O O O O O Si O O O O O Si O O O O O O O O O O Si Si Si O Si O O O Si O O O Si Si O O Si Si Si O Si O Si Si O O Si O Si Si O Hf O O Hf Hf Hf O O Hf Hf O O O O Hf O O O O Hf Hf Hf Hf Hf O O O O Hf Hf O O O Hf O Hf O O O Hf Hf O O Hf O O Hf O Hf O O O Hf Hf O O O O O O Hf O O O O O O O O O O Sc O O Sc Lu O Lu O O Sc O O Lu O O O Lu O O Sc", "tags": "01101110110101000101001000100111001000011100110111111101000100000100111121112212122111121122111111222112222212221121222222121221111122122212111111111111111111111111", "positions_angstrom": [[2.528, 2.356, 7.817], [2.096, 7.823, 11.131], [9.042, 0.633, 10.372], [9.384, 2.866, 5.544], [5.214, 4.278, 13.795], [0.886, 1.506, 9.801], [10.341, 6.716, 11.702], [5.701, 1.542, 8.202], [4.316, 1.452, 10.253], [1.959, 8.571, 9.674], [9.777, 0.232, 5.814], [10.376, 9.079, 12.478], [1.121, 2.605, 8.591], [7.88, 1.056, 11.41], [4.651, 5.591, 5.274], [5.046, 5.304, 8.428], [5.757, 1.38, 6.589], [10.267, 0.196, 9.435], [10.267, 6.33, 7.63], [7.95, 5.853, 12.001], [6.161, 8.542, 7.932], [0.676, 4.146, 8.434], [3.656, 10.156, 12.038], [8.3, 8.687, 6.262], [2.06, 7.514, 8.415], [2.782, 2.344, 6.198], [1.043, 2.822, 16.546], [6.246, 7.569, 5.489], [6.214, 5.723, 7.397], [7.34, 7.795, 10.247], [0.604, 9.395, 9.931], [9.322, 3.264, 13.212], [2.756, 3.814, 5.51], [6.211, 10.37, 6.115], [6.815, 1.996, 10.592], [10.495, 1.789, 7.749], [9.468, 9.701, 8.268], [2.093, 6.323, 6.105], [4.251, 1.66, 5.976], [3.025, 9.745, 9.374], [8.484, 2.037, 12.586], [5.27, 9.25, 10.34], [6.706, 8.83, 6.435], [8.045, 3.649, 6.13], [4.013, 10.366, 10.499], [5.321, 0.272, 17.95], [3.29, 5.213, 6.093], [10.056, 4.087, 12.014], [8.491, 4.321, 14.089], [5.01, 6.651, 9.386], [4.021, 4.304, 14.857], [5.369, 3.923, 9.326], [7.32, 10.148, 12.018], [10.508, 2.705, 14.238], [1.117, 7.121, 7.144], [7.188, -0.051, 15.178], [1.428, 1.684, 5.549], [7.371, 4.934, 5.302], [9.78, 4.975, 8.396], [1.115, 3.604, 15.12], [6.162, 5.963, 5.791], [6.855, 2.518, 6.154], [9.676, 9.382, 6.697], [8.59, 4.231, 7.57], [10.389, 1.69, 6.118], [5.988, 8.018, 9.455], [3.717, 4.89, 7.623], [0.492, 8.458, 6.452], [9.381, 5.425, 11.413], [9.218, 5.249, 9.839], [5.548, 2.307, 9.608], [0.933, 7.846, 12.278], [3.825, 9.092, 23.638], [4.006, 4.221, 18.024], [0.333, 10.3, 16.003], [5.433, 5.714, 17.798], [2.076, 2.691, 23.208], [2.077, 7.94, 23.206], [10.609, 4.119, 17.929], [7.328, 6.651, 23.574], [0.601, 5.127, 15.51], [3.826, 5.276, 22.108], [5.577, 7.939, 23.206], [9.326, 0.464, 17.934], [0.424, 7.952, 19.585], [7.431, 0.976, 16.44], [5.956, 8.352, 18.385], [0.33, 0.026, 22.107], [3.725, 7.922, 19.584], [0.299, 5.421, 19.9], [0.324, 3.842, 23.632], [5.575, 9.406, 21.818], [2.049, 1.246, 19.515], [5.37, 1.546, 19.44], [5.457, 6.773, 19.506], [0.277, 9.202, 17.746], [7.481, 4.43, 17.722], [3.954, 8.461, 16.245], [0.327, 6.652, 23.574], [3.828, 1.402, 23.58], [2.077, 4.156, 21.816], [7.309, 9.91, 17.915], [3.811, 9.256, 18.04], [9.079, 9.41, 21.814], [2.079, 1.429, 21.626], [9.08, 6.681, 21.62], [9.076, 2.689, 23.201], [0.327, 9.094, 23.632], [9.262, 1.623, 19.562], [7.324, 3.84, 23.627], [5.573, 1.427, 21.62], [7.328, 1.4, 23.571], [9.233, 6.842, 19.495], [2.034, 6.69, 19.406], [5.576, 6.678, 21.623], [1.453, 7.653, 13.803], [5.575, 2.69, 23.201], [9.076, 4.159, 21.813], [9.082, 1.43, 21.618], [0.326, 5.275, 22.106], [2.079, 6.678, 21.623], [7.327, 0.024, 22.105], [0.307, 0.25, 20.063], [3.827, 3.843, 23.634], [9.227, 5.748, 17.773], [7.326, 5.276, 22.106], [3.827, 0.025, 22.112], [0.589, 2.621, 19.179], [5.976, 3.256, 18.531], [7.097, 9.03, 16.063], [2.097, 5.156, 17.935], [3.831, 0.212, 20.039], [2.079, 9.404, 21.814], [9.078, 7.942, 23.202], [7.313, 0.592, 19.792], [3.826, 6.651, 23.578], [0.327, 1.401, 23.578], [5.574, 4.157, 21.812], [3.869, 5.407, 19.943], [7.327, 9.092, 23.631], [8.688, 3.467, 19.134], [2.088, 10.41, 18.062], [8.74, 8.522, 18.468], [2.025, 7.912, 17.739], [10.148, 9.006, 14.566], [8.855, 7.46, 14.134], [7.246, 5.668, 15.924], [9.547, 1.388, 16.005], [5.693, 7.278, 15.895], [4.273, 3.482, 16.246], [5.401, 9.316, 12.792], [6.019, 7.395, 13.718], [3.556, 2.592, 19.125], [9.23, 6.119, 15.516], [5.882, 0.1, 14.32], [2.533, 3.751, 14.36], [8.392, 8.133, 12.031], [8.977, 3.404, 16.723], [7.335, 5.86, 19.807], [8.695, 0.025, 14.543], [2.12, 7.012, 15.753], [10.439, 7.77, 16.264], [3.862, 5.863, 15.372], [6.807, 5.44, 13.639]]}, "run_times": ["melt and quench of 2 cells with the learned potential PET-MAD, 64 runs (164 atoms): 2,068 to 5,318 s each on 4 vCPUs (AMD EPYC, Intel Xeon).", "r²SCAN relaxation, 128 runs (164 atoms): 130 to 958 s each on 16 vCPUs (AMD EPYC, Intel Xeon).", "HSE06 single point, 4 runs (164 atoms): 495 to 709 s each on 16 vCPUs (AMD EPYC)."]}